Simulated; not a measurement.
{"formula": "AgAu3Zn5", "space_group": "P6_3/mcm", "property": "plasma frequency and Fermi velocity", "method": {"name": "r²SCAN", "program": "The DFT code and BoltzTraP2 26.3.1", "known_error": "In our tests on 28 metals, its plasma frequencies missed the measured ones by 13% in the median and were mostly too high, most of all in the magnets Fe and FeSn, at 1.7 and 2.6 times the measured."}, "notes": ["BoltzTraP2 interpolated the bands from 1098 irreducible k-points. The sums over the Fermi surface are at 300 K, without spin–orbit coupling. The plasma frequency is Drude's, unscreened. All electrons are taken to have one mean free path λ, which isn't calculated. Correlations that make electrons heavier are left out."], "structure": {"cell": {"a": 7.746, "c": 5.424}, "sites": [["Ag", "2b", 0, 0, 0], ["Au", "6g", 0.3638, 0, 0.25], ["Zn", "4d", "1/3", "2/3", 0], ["Zn", "6g", 0.6937, 0, 0.25]], "relaxed_in": "r²SCAN", "starting_structure": "a calculated one from the Alexandria database"}, "values": {"plasma_frequency_eV": 6.33, "rms_fermi_velocity_1e5_m_per_s": 11.5, "resistivity_times_mean_free_path_1e-16_ohm_m2": 15.0, "lowest_plasma_frequency_eV": 6.31, "highest_plasma_frequency_eV": 6.37, "resistivity_times_mean_free_path_along_best_axis_1e-16_ohm_m2": 14.2, "resistivity_times_mean_free_path_along_worst_axis_1e-16_ohm_m2": 15.4}, "ground_state": {"method": "r²SCAN", "program": "dft", "energy_above_hull_meV_per_atom": 10, "magnetic_order": "none"}, "notes_on_the_results": {"notes": ["The plasma frequency is 6.31 eV in the ab plane and 6.37 along c, with a root mean square of 6.33. On their own k-mesh, these sums have 0.18 states per eV and atom at the Fermi level.", "The resistivity times λ is 15.4 × 10⁻¹⁶ Ω m² in the ab plane and 14.2 along c, with a harmonic mean of 15.0."]}, "run_times": {"this_property": ["r²SCAN single point with band energies, 10 runs (18 atoms, 200 k-points): from 11 s (bands at 35 k-points) to 61 s (bands at 320 k-points) on 16 vCPUs (AMD EPYC), summing to 6.1 min.", "BoltzTraP2, band interpolation and Boltzmann transport, 5 runs (18 atoms, 6 bands): from 13 s (35 irreducible k-points) to 23 s (1,098 irreducible k-points) on 4 vCPUs (Intel Xeon), summing to 82 s.", "Together these used 1.7 vCPU-hours."]}}